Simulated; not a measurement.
{"property": "XPS core-level shifts at a defect", "host": "hexagonal La₂O₃", "formula": "La2O3", "space_group": "P-3m1", "defect": "N on a site of O next to Zr on a site of La", "symbol": "N_O–Zr_La(0)", "charge": 0, "series": ["Core-level shifts of N in hexagonal La₂O₃", "Core-level shifts of Zr in hexagonal La₂O₃", "Core-level shifts of the host's atoms around a guest on a site of O next to Zr on a site of La in hexagonal La₂O₃"], "method": "Every value is calculated by DFT, and not measured, in the plane-wave PAW program VASP 6.6.1. The cell has 120 sites, on a lattice from r²SCAN in our DFT code, with one mean-value k-point, a cutoff of 410 eV and the PAW files La, N, O and Zr_sv. The start is the lowest state of this charge in an earlier search of many sites, shapes and spins, in r²SCAN and HSE06. Its relaxation is in the meta-GGA r²SCAN, as a closed shell. That state's bonds, charges and core levels are used to choose at most three atoms, within 5.5 Å of the defect. On that structure, r²SCAN, the screened hybrid HSE06 and the GGA PBEsol give each one's binding energy as the difference of two total energies (ΔSCF), without and with a whole core hole. Its electron leaves the cell, the valence electrons relax, and the atoms and the other core electrons are held. The hole has no spin, and there is no spin–orbit coupling. Such an energy holds a constant of the PAW file, so only its shift is given, from a reference in the same supercell. Our own code aligns each cell with the perfect one by its far atoms' core levels, and takes out the potential of a charged defect's images, as Kumagai and Oba's point charges (Phys. Rev. B 89, 195205) in the crystal's calculated static permittivity. Bader charges are from critic2, with the smooth valence density summed in the whole density's basins, so they can differ from all-electron ones. The warm-ups start from neutral atoms' density, which in a charged cell draws a harmless warning from VASP's mixer (BRMIX).", "definitions": "A positive shift is to a higher binding energy. It's that between two peaks of one sample, with one Fermi level, in the limit of few defects. A defect that moves the Fermi level also moves all the peaks together, which isn't counted. A charged defect's own potential is counted, with no screening by free carriers or by a nearby defect of the other sign. The initial-state part is from the Kohn–Sham core level in the ground state, and the screening part is the rest, which is negative where the electrons screen the hole better than at the reference. The final state is the one that an SCF with a closed shell reached, and there are no satellites, widths or intensities. Few atoms lie beside a dilute defect, so a shift doesn't show that its peak could be seen. A small v is a vacancy.", "lab_check": "This method missed its lab check, whose mark was a mean miss of 25%. On 36 shifts of a host's atom with one or two known bonds changed, r²SCAN's mean miss was 0.63 eV, or 56% of the measured shifts' mean size (59% in HSE06 and 52% in PBEsol). Of the 34 that were measured at 0.3 eV or more, it gave 33 the right sign and 1 almost no shift, but it gave the smaller shift of Si–H in silicon the wrong sign. All are lines of O, C, Si, Ge or As, so no metal's line was checked, and none was measured at a lone defect in a bulk crystal. They are of the same bond at a surface, at an interface or in a film, where its strain, screening and charge differ. Our shift was too large in 13 of the 14 where our defect was charged (mostly O–H), and too small in 15 of the 22 where it was neutral. On 6 shifts between two forms of a guest, mostly in heavily doped or implanted samples, r²SCAN's mean miss was 2.55 eV (89%), with every sign right. Most of that miss is from two shifts in SiO₂ between forms of opposite charge, which it made about 2.5 times too large.", "known_error": "In our tests in r²SCAN, a cell about twice as large moved 35 shifts at 16 charged defects by a mean 0.02 eV (1.5% of their mean size) and at most 0.08, and 12 shifts at 6 neutral ones by a mean 0.04 eV (6%) and at most 0.15, at a deep defect in silicon. A cutoff of 600 eV with harder PAW files for the light elements moved 20 shifts by a mean 0.01 eV (0.7%). Like atoms' core levels in the perfect cells differ by up to 0.04 eV, and mostly by under 0.01, so a shift of under 0.1 eV means little. Searching 61 defects again, with three times the random moves, found a lower state at 7 of their 183 stable charges (4%).", "lines": [{"line": "N 1s", "atom": "N1", "which": "the defect's own N", "neighbours_in_r²SCAN": "1 Zr at 1.97 Å and 3 La at 2.39 Å", "Bader_charge_in_r²SCAN_e": -1.64, "against": "the line of N_O(-1) in the same crystal", "shift_eV": {"r²SCAN": 0.83, "HSE06": 0.88, "PBEsol": 0.78}, "agreement_between_methods": "The three methods agree on the sign. They span 0.10 eV, or 12% of their mean size.", "parts_in_r²SCAN_eV": {"initial_state": 0.66, "screening": 0.17}, "alignment_and_images_included_in_r²SCAN_eV": 0.05, "reference_sites_in_r²SCAN": [{"neighbours": "4 La at 2.33 to 2.39 Å and 3 O at 2.96 to 2.97 Å", "Bader_charge_e": -1.7}]}, {"line": "Zr 3d", "atom": "Zr2", "which": "the defect's own Zr", "neighbours_in_r²SCAN": "1 N at 1.97 Å and 3 O at 2.05 Å", "Bader_charge_in_r²SCAN_e": 2.35, "against": "the line of Zr_La(+1) in the same crystal", "shift_eV": {"r²SCAN": -0.89, "HSE06": -0.94, "PBEsol": -0.83}, "agreement_between_methods": "The three methods agree on the sign. They span 0.11 eV, or 12% of their mean size.", "parts_in_r²SCAN_eV": {"initial_state": -0.81, "screening": -0.08}, "alignment_and_images_included_in_r²SCAN_eV": -0.09, "reference_sites_in_r²SCAN": [{"neighbours": "6 O at 2.06 to 2.24 Å", "Bader_charge_e": 2.58}]}, {"line": "O 1s", "atom": "O3", "which": "the O whose bonds the defect changes most, or one of several such, which is on or near a site of its own, 2.0 Å from the nearest part of the defect", "neighbours_in_r²SCAN": "1 Zr at 2.05 Å and 3 La at 2.46 to 2.61 Å", "Bader_charge_in_r²SCAN_e": -1.37, "against": "the line of O on the same kind of site in the perfect crystal", "shift_eV": {"r²SCAN": 0.44, "HSE06": 0.47, "PBEsol": 0.4}, "shift_from_the_mean_line_of_all_its_sites_eV": {"r²SCAN": 0.57, "HSE06": 0.6, "PBEsol": 0.53}, "agreement_between_methods": "The three methods agree on the sign. They span 0.07 eV, or 16% of their mean size.", "parts_in_r²SCAN_eV": {"initial_state": 0.44, "screening": 0.0}, "alignment_and_images_included_in_r²SCAN_eV": -0.05, "reference_sites_in_r²SCAN": [{"share": 0.33, "neighbours": "6 La at 2.73 Å", "Bader_charge_e": -1.44, "shift_from_the_mean_eV": -0.26}, {"is_this_atom's": true, "share": 0.67, "neighbours": "4 La at 2.37 to 2.45 Å", "Bader_charge_e": -1.36, "shift_from_the_mean_eV": 0.13}]}], "structure_in_r²SCAN": {"shape": "One N lies on a 4-fold site of O, with 1 Zr at 1.97 Å, 3 La at 2.39 Å and 3 O at 2.81 Å. One Zr lies 0.51 Å from a 7-fold site of La, with 1 N at 1.97 Å and 3 O at 2.05 Å. Those two atoms are 1.97 Å apart. The site of O that holds N is of kind 2 of 2, which has 4 La at 2.37 to 2.45 Å in the perfect crystal.", "largest_force_eV_per_Å": 0.03, "triplet_above_the_closed_shell_at_this_structure_and_k_point_eV": 4.16, "nearest_and_most_shifted_atoms": {"columns": "atom, x, y and z (Å from the defect's middle), Bader charge (e), and initial-state shift (eV; La 3d, N 1s, O 1s and Zr 3d) from its own site in the perfect crystal, or for one of the defect's own atoms from its reference", "rows": ["N1 0.000 -0.001 0.986 -1.64 +0.66", "Zr2 0.000 0.001 -0.986 +2.35 -0.81", "O3 1.771 -1.021 -0.936 -1.37 +0.44", "O4 0.000 2.046 -0.935 -1.37 +0.43", "O5 -1.770 -1.022 -0.936 -1.37 +0.43", "La6 1.986 -1.143 1.667 +2.05 -0.07", "La7 0.001 2.290 1.672 +2.05 -0.06", "La8 -1.987 -1.144 1.666 +2.05 -0.07", "O9 -2.025 1.161 3.146 -1.43 -0.01", "O10 2.027 1.161 3.146 -1.43 -0.01", "O11 0.002 -2.338 3.168 -1.43 +0.01", "O12 -2.128 1.226 -3.081 -1.43 -0.12", "O13 2.129 1.227 -3.082 -1.43 -0.12", "O14 0.001 -2.466 -3.075 -1.43 -0.13", "La15 0.001 -0.002 4.644 +2.08 +0.05", "O16 -3.904 -0.021 0.908 -1.37 +0.04", "La17 1.940 -3.405 -1.518 +2.10 +0.09", "La18 -1.936 -3.407 -1.519 +2.10 +0.09"]}, "references": {"N_O(-1)": "One N lies on a 4-fold site of O, with 4 La at 2.33 to 2.39 Å and 3 O at 2.96 to 2.97 Å. The site of O that holds N is of kind 2 of 2, which has 4 La at 2.37 to 2.45 Å in the perfect crystal.", "Zr_La(+1)": "One Zr lies on a 7-fold site of La, with 6 O at 2.06 to 2.24 Å."}, "primitive_cell_Å": ["3.9352 0.0000 0.0000", "-1.9676 3.4080 0.0000", "0.0000 0.0000 6.1270"], "supercell_matrix": [[2, 4, 0], [2, -2, 0], [-1, -2, -2]], "nearest_image_Å": 13.6}, "run_times": ["r²SCAN relaxation in VASP, with core levels and a triplet's single point, 3 runs (120 atoms): 3,384 to 4,998 s each on 16 vCPUs (AMD EPYC).", "r²SCAN relaxation of the perfect cell in VASP, with core levels (120 atoms): 1,021 s on 16 vCPUs (AMD EPYC).", "r²SCAN single point in VASP, and its Bader charges in critic2, 4 runs (120 atoms): 481 to 2,693 s each on 16 vCPUs (AMD EPYC, Intel Xeon).", "r²SCAN single points without a core hole and with each, in VASP, from a semilocal warm-up, 4 runs (120 atoms): 2,306 to 3,033 s each on 16 vCPUs (AMD EPYC, Intel Xeon).", "HSE06 single point without a core hole, in VASP, from a semilocal warm-up, 4 runs (120 atoms): 1,283 to 1,743 s each on 16 vCPUs (AMD EPYC, Intel Xeon).", "HSE06 single point with a core hole, in VASP, from a semilocal warm-up, 7 runs (120 atoms): 1,027 to 2,114 s each on 16 vCPUs (AMD EPYC, Intel Xeon).", "PBEsol single points without a core hole and with each, in VASP, from a semilocal warm-up, 4 runs (120 atoms): 351 to 1,107 s each on 16 vCPUs (AMD EPYC).", "PBEsol single point without a core hole, in VASP, from a semilocal warm-up (120 atoms): 292 s on 16 vCPUs (AMD EPYC)."]}